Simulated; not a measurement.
{"formula": "Cs4ZnSb2", "space_group": "R-3m", "property": "refractive index and optical absorption", "method": {"name": "r²SCAN+rVV10 by independent particles, moved to HSE06's gap, without excitons, local fields, phonons or spin–orbit coupling", "program": "dft", "known_error": "In our tests on 54 crystals with direct gaps over 1.2 eV, it missed the refractive index measured below the gap by 3% on average, while Abbe numbers were about a quarter too high, and absorption near the edge was often only half the measured."}, "notes": ["If p, d or f levels of Sb form a band edge, spin–orbit coupling mixes them, which can brighten a weak or forbidden transition, though not one that parity forbids.", "The onsets share the error of HSE06's gap. In our tests on 150 semiconductors to which it gave 1 to 4 eV, HSE06 missed the measured gap by 0.3 eV on average, and was up to about 1 eV too narrow in ionic ones.", "The remaining notes are on the crystal's structure and ground state.", "The gap in r²SCAN+rVV10 is typically 20 to 30% too narrow, by our tests."], "caution": "Some of these results are doubtful; see the notes after them.", "structure": {"cell": {"a": 6.429, "c": 30.19}, "sites": [["Cs", "6c", 0, 0, 0.2076], ["Cs", "6c", 0, 0, 0.3693], ["Zn", "3a", 0, 0, 0], ["Sb", "6c", 0, 0, 0.0817]], "relaxed_in": "r²SCAN+rVV10", "starting_structure": "a calculated one from the Open Quantum Materials Database"}, "values": {"refractive_index_at_long_wavelengths": 2.33, "electronic_permittivity": 5.43, "refractive_index_at_589_nm": 2.95, "refractive_index_at_589_nm_by_polarisation": {"across c": 2.62, "along c": 3.5}, "birefringence_at_long_wavelengths": 0.419, "birefringence_at_589_nm": 0.88, "abbe_number": null, "onset_of_direct_absorption_at_1_per_μm_eV": 2.09, "onset_above_band_gap_eV": 0.54, "onset_of_direct_absorption_at_10_per_μm_eV": 2.37, "direct_absorption_at_589_nm_per_μm": 1.3, "efficiency_of_an_ideal_solar_cell_0.5_μm_thick_by_direct_absorption_percent": 14.9}, "ground_state": {"method": "r²SCAN+rVV10", "program": "dft", "energy_above_hull_meV_per_atom": 0, "magnetic_order": "none"}, "notes_on_the_results": {"notes": ["Every transition is moved up by 0.34 eV, which makes the least direct gap 1.77 eV, as in HSE06. The band gap in HSE06 is 1.54 eV, and without phonons nothing is absorbed between the two.", "The transition across r²SCAN+rVV10's least direct gap, at Γ, is forbidden or nearly so: its Kane energy 2|p|²/m is under 0.01 eV. The first transition at that point whose mean Kane energy is 1 eV or more lies 0.60 eV higher.", "Direct absorption that is under 1 per μm, but can still matter in a thick piece, begins at the least direct gap of 1.77 eV.", "The polarisations' onsets lie close together: their spread, from where one reaches 1 per μm to where all do, is 0.04 eV.", "Up to 9 eV, the mean ε₂, smoothed by 0.1 eV, has peaks of 7.8 at 2.9 eV, 8.1 at 4.0 eV and 4.2 at 5.8 eV.", "Light of 589 nm lies above the direct gap, so the index there is the real part of a complex one, which we haven't tested and which can change fast with the wavelength. The mean index rises by 0.1299 from 656 to 486 nm, for an Abbe number of 15.0, which doesn't count, since the crystal absorbs at or near those wavelengths.", "Sunlight (AM1.5G) offers 27.4 mA/cm² above the band gap of 1.54 eV, of which a film 500 nm thick on a mirror, with no reflection at its front, absorbs 13.2 by direct transitions. With only the radiative loss of a perfect absorber with that gap, a film's efficiency would be 14.9%.", "Spin–orbit coupling, which is left out, narrows the least direct gap by 0.17 eV, and may move the onsets by as much. The absorption at 589 nm could then be much stronger."]}, "run_times": {"this_property": ["HSE06 single point with band energies (7 atoms, 49 k-points, bands at 4 k-points): 21 s on 16 vCPUs (AMD EPYC).", "r²SCAN+rVV10 single point with independent-particle optics (7 atoms, 49 k-points, 98 bands, k·p interpolation between the k-points): 42 s on 4 vCPUs (Intel Xeon).", "r²SCAN+rVV10 single point with independent-particle optics (7 atoms, 49 k-points, 1 k-point for the optics, 15 empty bands): 21 s on 4 vCPUs (AMD EPYC).", "Together these used 9.8 vCPU-minutes."]}}